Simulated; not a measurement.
{"formula": "Mg5Au6Ga", "space_group": "Immm", "property": "Mössbauer parameters", "of": {"nucleus": "197Au"}, "method": {"name": "r²SCAN", "program": "dft", "known_error": "Those of linear gold(I) were 11 to 38% too small, and those of square-planar gold(III) up to 1.9 mm/s off, most of all where the measured one is near zero."}, "notes": ["Spin–orbit coupling is left out, which can move the gradients at and beside Au. In our tests it moved some heavy elements' by next to nothing, and Bi's in Bi₂Se₃ by over half.", "The line was fitted to shifts from −1.47 to +2.45 mm/s, so one outside that range may be further off."], "caution": "Some of these results are doubtful; see the notes after them.", "structure": {"cell": {"a": 4.569, "b": 6.642, "c": 13.703}, "sites": [["Mg", "2a", 0, 0, 0], ["Mg", "4i", 0, 0, 0.3279], ["Mg", "4j", 0.5, 0, 0.1647], ["Au", "4h", 0, 0.2413, 0.5], ["Au", "8l", 0, 0.2561, 0.1637], ["Ga", "2d", 0.5, 0, 0.5]], "relaxed_in": "r²SCAN", "starting_structure": "a calculated one from the Alexandria database"}, "values": {"sites": {"Au1": {"isomer_shift_mm_per_s": null, "quadrupole_splitting_mm_per_s": 0.31}, "Au2": {"isomer_shift_mm_per_s": null, "quadrupole_splitting_mm_per_s": -0.16}}}, "ground_state": {"method": "r²SCAN", "program": "dft", "energy_above_hull_meV_per_atom": 19, "magnetic_order": "none"}, "notes_on_the_results": {"notes": ["The parameters are for atoms at rest. Velocities are for the γ ray of 77.3 keV. The splitting has the sign of eQVzz, for the ground level's tabulated quadrupole moment Q of +547 mb (Stone, IAEA, INDC(NDS)-0833, 2021). A site's number counts its element's sites in the structure's order.", "At Au1 the isomer shift comes out as +3.70 mm/s.", "At Au1, a coarser mesh of k-points changes the quadrupole splitting by 0.08 mm/s.", "So its gradient, in 10²¹ V/m², isn't given as a value: Vzz = +2.71 along b and η = 0.76.", "At Au2 the isomer shift comes out as +4.12 mm/s.", "At Au2, a coarser mesh of k-points changes the quadrupole splitting by 0.05 mm/s.", "So its gradient, in 10²¹ V/m², isn't given as a value: Vzz = −1.45 along its bonds to Ga and Mg and η = 0.27.", "By Löwdin's projections in the DFT code, Au1's d orbitals hold 9.78 electrons, and dxy + dx²−y² − (dxz + dyz)/2 − dz² is −0.01, with z along the axis of Vzz; Au2's d orbitals hold 9.80 electrons, and dxy + dx²−y² − (dxz + dyz)/2 − dz² is +0.03, with z along the axis of Vzz. These counts move charge from anions to cations, so they compare only between sites with like neighbours, and to about 0.03 electron. A positive imbalance makes Vzz more positive, but uneven p orbitals, which aren't counted, often outweigh it.", "The isomer shift is against a source in Pt, from the density at the nucleus by a straight line that is fitted to the measured shifts of 12 sites. It misses those by nearly a fifth of their range, so the shift isn't given as a value."]}, "run_times": {"this_property": ["r²SCAN single point with electric field gradients (12 atoms, 960 k-points): 73 s on 4 vCPUs (Intel Xeon).", "r²SCAN single point with electric field gradients on a coarser k-mesh as a check (12 atoms, 432 k-points): 25 s on 4 vCPUs (Intel Xeon).", "r²SCAN single point (12 atoms, 432 k-points): 13 s on 16 vCPUs (AMD EPYC).", "Together these used 10 vCPU-minutes."]}}